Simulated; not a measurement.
{"formula": "MoNi12Cu3", "space_group": "P4/mmm", "property": "magnetic ground state among collinear orders", "method": {"name": "r²SCAN", "program": "dft", "known_error": "On metals of V to Ni other than oxides and halides in our tests, it told rightly whether a magnet has a net moment or is an antiferromagnet in 82 of 96, made strong magnets' net moments 14% too large on average, and gave moments to 13 of 22 that have no magnetic order. Its competing phases and elements may have used any of our builds. Put on one zero, their energies agreed within 0.13 meV per atom in nine of ten, but about one magnetic run in fifty ended in another state."}, "notes": ["The moments are spins alone, and a site's is that within a sphere whose radius is about 0.4 of its atom's shortest bond.", "A label such as Ni2 counts that element's sites, in the structure's order.", "Plain r²SCAN's moments in the antiferromagnetic metals that we tested were about right where the measured ones are large, but 1 to 2 μB too high where those are about 2 μB or less. Plain r²SCAN also gives moments, small or large, to many metals that have no magnetic order."], "caution": "Some of these results are doubtful; see the notes after them.", "values": {"magnetic_order": "antiferromagnetic", "kind_of_order_is_decided_in_this_method": false, "net_moment_μB_per_formula_unit": 0.0, "site_moments_μB": {"Ni2": [0.57, -0.57], "Ni3": [0.66, -0.66], "Ni4": [0.27, -0.27], "Ni5": [0.67, -0.67], "Cu1": [0.06, -0.06]}, "list_of_orders": [{"order": "parallel spins", "energy_meV_per_magnetic_atom": 0}, {"order": "the ground state's order (spins opposed in none of the Ni2–Ni5 pairs at 2.47 Å, none of the Ni2–Ni2 pairs at 3.53 Å, none of the Ni4–Ni4 pairs at 3.53 Å, all at 3.58 Å, none of the Ni3–Ni3 pairs at 7.06 Å and all at 7.09 Å)", "energy_meV_per_magnetic_atom": 0.4}, {"order": "spins opposed in half of the Ni2–Ni5 pairs at 2.47 Å, none of the Ni2–Ni2 pairs at 3.53 Å, none of the Ni4–Ni4 pairs at 3.53 Å, all at 3.58 Å, none of the Ni3–Ni3 pairs at 7.06 Å and all at 7.09 Å", "energy_meV_per_magnetic_atom": 22}]}, "structure": {"cell": {"a": 3.529, "c": 14.038}, "sites": [["Mo", "1a", 0, 0, 0], ["Ni", "1c", 0.5, 0.5, 0], ["Ni", "1d", 0.5, 0.5, 0.5], ["Ni", "2h", 0.5, 0.5, 0.2531], ["Ni", "4i", 0, 0.5, 0.1278], ["Ni", "4i", 0, 0.5, 0.3766], ["Cu", "1b", 0, 0, 0.5], ["Cu", "2g", 0, 0, 0.2542]], "relaxed_in": "r²SCAN", "starting_structure": "a calculated one from the Alexandria database"}, "ground_state": {"method": "r²SCAN", "program": "dft", "energy_above_hull_meV_per_atom": 44}, "notes_on_the_results": {"notes": ["By their coarse meshes of k-points, the list's energies can be several meV off.", "The magnetic order is undecided, since the lowest states are too close to rank with confidence. One of them has a net moment of 4.7 μB per formula unit, and the values are for another. Spins are parallel out to 7.06 Å, and opposed in all of the Ni3–Ni3 pairs at 7.11 Å and in none of the Ni3–Ni5 pairs at 7.42 Å. That leaves out the Ni atoms with smaller moments.", "This is the lowest state found from 38 collinear starts. The list's distances and energies, per magnetic atom, are from rougher runs with fewer k-points, on the structure relaxed from parallel spins. With the two compared states relaxed and with the full k-points, this state lies 0.4 meV per magnetic atom below parallel spins. The list leaves out further states, from +46 up. The atoms that count as magnetic here are 7/12 of the Ni."]}}